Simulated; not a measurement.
{"material": "amorphous In₂O₃", "defect": "Eu in place of In", "method": "These results are calculated by density functional theory, in the hybrid HSE06 unless a key names another functional. The film is modelled by 6 periodic cells, with no surface, which were chosen from 8 for a low energy and a wide gap. First the learned potential PET-MAD-S 1.6 quenched them from the melt at about 60 K/ps, with springs to keep hot anions from pairing. r²SCAN then aged each by keeping whichever of over 100 local disturbances lowered it, and r²SCAN+rVV10 relaxed it to zero stress. Plain r²SCAN then relaxed its atoms once more. Each site is a random In atom of a cell. The film only relaxes about the defect, and isn't melted or annealed with it, so an impurity that was there during growth may be bonded otherwise. Our plane-wave PAW DFT code relaxed each charge at fixed volume and spin, first in r²SCAN (500 eV) from distorted starts and from the neighbouring charges' structures, and then in HSE06 (450 eV) from the best of those, at the k-point (¼, ¼, ¼), with Γ too for the band edges. Spin–orbit coupling and zero-point motion are left out. Charged cells have Kumagai and Oba's correction, and vertical levels that of Gake et al., both in our own code, with the film's dielectric constants from perturbation theory in r²SCAN, at Γ in one to three of its cells.", "known_error": "In our tests, mostly on vacancies, H and main-group guests in oxides and nitrides, a site's thermodynamic level in HSE06 moved by 0.05 eV in VASP at the same structures (root mean square), by 0.2 in a cell four times as large, and by 0.2 with 60% more starts, which moved a mean of six sites by 0.1. Most hardly moved, and a few by 1 eV or more. Those starts moved HSE06's vertical levels by 0.4 eV, and formation energies in both HSE06 and r²SCAN by 0.2, apart from two sites in Si₃N₄. Where we compared them, HSE06's gaps of such cells lay from about 1.5 eV under measured ones (SiO₂ and AlN) to about 1 over (Nb₂O₅), so whether a level near an edge is in a real film's gap isn't settled.", "check_against_measurements": "In HSE06, eleven vertical levels in amorphous oxides were 0.9 eV from measured absorption, photoemission and detrapping energies (root mean square), which misses our bar of 0.6, though an absorption also has the attraction that these leave out. The error in a change was 1.2 eV, against 2.1 for predicting none. HSE06's thermodynamic levels in two silicate glasses failed against redox potentials in melts: under 80% of pairs were in order, and changes were worse than predicting none. A melt compensates each charge and these cells don't, and the errors follow the defect's charge, by about 1 eV for each unit.", "warnings": ["Where a relaxed state has an unpaired hole on the film's anions, its spin was only tried parallel to the 4f shell's."], "definitions": "A level is the Fermi level at which two relaxed charges are equal in energy, whatever barrier lies between them. A vertical level keeps the atoms of its first charge, and has no attraction between electron and hole. Each method's edges are its own highest filled and lowest empty levels of the same cell with nothing added. They can be tail states, and they and the film's own traps can lie on the miscoordinated atoms that a fast quench leaves. U is the level at which a charge gains an electron less that at which it loses one. It is given only at sites where every carrier is on or beside the defect, and the spin on the Eu changes in both steps with no bond between anions made or broken, so its mean needn't be the difference of the mean levels. A carrier counts as spread if under about half of it lies in a sphere of 15 atoms' volume. So small a cell can't hold a shallow, hydrogen-like state. A state with no unpaired electron is spin-restricted. Each method has its own state of each charge, which is the lowest that it found, except that one with a spread carrier has to be 0.7 eV lower to count, and one with a carrier trapped elsewhere 0.5 eV. Charges that weren't tried can be lower, as the film itself can trap further carriers. A bond is any contact within 0.45 Å of the covalent radii's sum that no third atom bridges at over 80°. Formation energies have the Fermi level at the method's own valence edge, and exchange atoms with distorted bcc Eu and tetragonal In. They leave out what the glass itself gained, where undoing the defect shows a gain. If the Eu held all the change, its formal valence would be the charge plus 3. An atom's spin or share is that in its Voronoi cell.", "charges_tried": ["+1", "0", "−1"], "site": "1 of 6", "place_angstrom": [1.3, 7.07, 5.53], "bonds_of_the_In_that_was_there_in_r2scan": "O at 2.11, O at 2.15, O at 2.16, O at 2.17, O at 2.29 Å", "the_host_cells_atoms_by_number_of_bonds_in_r2scan": {"In": {"5": 13, "6": 28, "7": 1}, "O": {"3": 12, "4": 51}}, "structure_before_relaxing_made_from_the_r2scan_host": {"lattice_angstrom": [[11.032, 0.12, -0.12], [0.121, 11.403, -0.137], [-0.122, -0.139, 10.785]], "positions_angstrom": {"In1": [1.84, 6.7, 9.29], "In2": [9.65, 4.87, 6.31], "In3": [7.88, 2.33, 7.94], "In4": [6.54, 10.0, 7.52], "In5": [6.27, 4.1, 5.9], "In6": [9.14, 10.82, 5.7], "In7": [10.49, 5.0, 2.98], "In8": [1.48, 9.78, 8.03], "In9": [4.71, 3.44, 9.56], "In10": [9.07, 2.32, 4.21], "In11": [7.63, 8.54, 10.56], "In12": [3.9, 9.38, 10.35], "In13": [7.4, 5.58, 8.67], "In14": [5.98, 8.79, 2.44], "In15": [9.4, 11.39, 9.0], "In16": [10.43, 6.89, 0.0], "In17": [6.09, 0.4, -0.04], "In18": [8.51, 10.86, 2.52], "In19": [4.2, 5.75, 4.13], "In20": [5.63, 0.68, 4.68], "In21": [3.38, 11.33, 2.55], "In22": [8.11, 2.72, 0.98], "In23": [0.84, 10.87, 4.02], "In24": [10.73, 3.53, 9.24], "In25": [0.56, 1.65, 6.93], "In26": [2.47, 4.25, 6.71], "In27": [9.64, 7.98, 3.02], "In28": [0.61, 9.61, 0.47], "In29": [5.18, 3.11, 2.17], "In30": [4.46, 6.92, 7.6], "In31": [0.08, 1.75, 1.26], "In32": [7.37, 5.61, 2.56], "In33": [3.83, 9.44, 5.34], "In34": [2.07, 2.82, 3.87], "In35": [2.38, 7.63, 2.38], "In36": [2.73, 0.99, 10.05], "In37": [7.23, 7.51, 5.22], "In38": [3.84, 1.33, 7.13], "In39": [9.63, 8.28, 7.76], "In40": [2.28, 4.39, 0.65], "In41": [5.04, 6.34, 0.45], "O42": [11.32, 8.32, 9.04], "O43": [1.25, 2.34, 10.48], "O44": [8.19, 3.18, 5.94], "O45": [7.68, 1.35, 9.94], "O46": [2.03, 0.44, 7.96], "O47": [2.35, 4.81, 4.66], "O48": [10.49, 6.82, 6.45], "O49": [4.59, 5.3, 6.25], "O50": [3.22, 8.25, 8.75], "O51": [1.77, 9.74, 2.3], "O52": [2.76, 11.08, 4.61], "O53": [3.21, 3.07, 8.21], "O54": [5.43, 2.2, 6.05], "O55": [7.74, 0.29, 7.35], "O56": [4.25, 8.27, 1.21], "O57": [9.4, 1.28, 2.34], "O58": [3.17, 7.62, 4.33], "O59": [4.07, -0.02, 0.77], "O60": [2.27, 2.23, 5.83], "O61": [5.77, 9.8, 9.49], "O62": [5.76, 6.7, 9.25], "O63": [0.51, 6.91, 3.53], "O64": [2.31, 6.27, 7.27], "O65": [6.32, 3.76, 8.32], "O66": [4.71, 1.2, 9.24], "O67": [3.56, 5.47, -0.8], "O68": [9.75, 8.83, 0.98], "O69": [7.11, 10.25, 1.09], "O70": [8.75, 7.01, 9.4], "O71": [9.45, 6.16, 1.63], "O72": [8.15, 9.0, 6.35], "O73": [1.39, 7.55, 0.58], "O74": [6.29, 4.51, 0.84], "O75": [9.89, 3.36, 0.29], "O76": [3.86, 2.96, 0.55], "O77": [7.71, 0.51, 4.41], "O78": [5.44, 8.33, 6.4], "O79": [8.49, 3.82, 2.78], "O80": [10.48, 10.32, 7.35], "O81": [6.51, 1.6, 1.68], "O82": [0.45, 3.77, 7.38], "O83": [7.8, 9.0, 3.48], "O84": [1.85, 9.01, 6.16], "O85": [5.81, 4.33, 3.77], "O86": [10.61, 3.81, 4.65], "O87": [10.48, 0.92, 5.24], "O88": [7.49, 5.86, 6.55], "O89": [0.61, 5.17, 10.15], "O90": [10.02, 1.73, 8.23], "O91": [4.06, 1.83, 3.42], "O92": [5.01, 10.98, 6.34], "O93": [8.71, 6.36, 4.12], "O94": [8.34, 9.6, 8.96], "O95": [6.86, 7.3, 1.11], "O96": [2.03, 10.34, 10.03], "O97": [5.9, 6.99, 3.65], "O98": [10.11, 9.96, 3.85], "O99": [1.35, 1.07, 2.79], "O100": [1.04, 3.75, 2.24], "O101": [5.05, 10.3, 3.54], "O102": [3.52, 5.69, 2.01], "O103": [8.98, 4.29, 8.34], "O104": [10.66, 11.5, -0.05], "Eu105": [1.3, 7.07, 5.53]}}, "gap_in_hse06_ev": 2.2, "gap_in_r2scan_ev": 1.18, "levels": [{"charges": "+1/0", "above_valence_edge_in_hse06_ev": 0.83, "below_conduction_edge_in_hse06_ev": 1.36, "above_valence_edge_in_r2scan_ev": 0.25, "notes_on_hse06": ["Here a carrier lies mainly on the film's atoms beyond the defect's first neighbours at charge +1, in a trap that the film has anyway or that the defect made."]}, {"charges": "0/−1", "above_valence_edge_in_hse06_ev": null, "below_conduction_edge_in_hse06_ev": null, "notes_on_hse06": ["Here there is no value, as a carrier is spread over the cell at charge −1."]}], "states_in_hse06": [{"charge": "+1", "unpaired_electrons": 7, "carriers": "some trapped elsewhere in the film", "lowest_of_the_charges_tried_at_fermi_levels": "below 0.83 eV", "formation_energy_in_r2scan_ev": -3.48, "correction_included_in_hse06_ev": 0.17, "bonds_of_the_added_Eu": "O at 2.24, O at 2.26, O at 2.32, O at 2.35, O at 2.41, O at 2.60, O at 3.08 Å", "atoms_with_most_spin": [{"atom": "Eu105", "spin": 6.02}, {"atom": "O52", "spin": 0.77, "from_the_added_atom_angstrom": 4.1, "bonds": "In at 2.16, In at 2.24, In at 2.48 Å"}, {"atom": "O84", "spin": 0.2, "from_the_added_atom_angstrom": 2.3, "bonds": "In at 2.04, In at 2.09, Eu at 2.26 Å"}], "other_minima": [{"uncorrected_energy_over_this_in_hse06_ev": 0.05, "unpaired_electrons": 7}, {"uncorrected_energy_over_this_in_hse06_ev": 0.52, "unpaired_electrons": 7, "carriers": "on or beside the defect"}], "unpaired_electrons_tried_in_either_method": [7], "starts": {"HSE06": 4, "r²SCAN": 14}, "largest_force_ev_per_angstrom": 0.03, "relaxed_positions_of_atoms_that_moved_over_0.15_angstrom": {"In7": [10.37, 5.06, 2.9], "In18": [8.14, 11.18, 2.36], "In22": [7.99, 2.99, 0.75], "In23": [0.54, 11.0, 3.73], "In27": [9.61, 8.12, 3.01], "In29": [5.25, 2.96, 2.24], "In34": [1.66, 3.02, 4.0], "O48": [10.36, 6.77, 6.52], "O52": [2.41, 10.96, 4.8], "O54": [5.51, 2.21, 6.18], "O57": [9.78, 0.88, 2.64], "O61": [5.66, 9.92, 9.36], "O63": [0.42, 6.88, 3.27], "O69": [6.98, 10.21, 0.97], "O71": [9.26, 5.98, 1.46], "O75": [9.9, 3.2, 0.27], "O81": [6.74, 1.53, 1.65], "O83": [7.85, 9.26, 3.35], "O84": [2.1, 9.04, 6.26], "O91": [4.29, 1.6, 3.49], "O93": [8.68, 6.47, 4.0], "O98": [10.43, 9.57, 4.33], "O99": [1.48, 1.19, 2.82], "Eu105": [1.16, 7.15, 5.46]}}, {"charge": "0", "unpaired_electrons": 6, "carriers": "on or beside the defect", "lowest_of_the_charges_tried_at_fermi_levels": "above 0.83 eV", "formation_energy_in_r2scan_ev": -3.22, "bonds_of_the_added_Eu": "O at 2.18, O at 2.24, O at 2.34, O at 2.34, O at 2.42, O at 2.92, O at 2.93 Å", "atoms_with_most_spin": [{"atom": "Eu105", "spin": 6.02}], "other_minima": [{"uncorrected_energy_over_this_in_hse06_ev": 0.07, "unpaired_electrons": 6}], "unpaired_electrons_tried_in_either_method": [6], "starts": {"HSE06": 2, "r²SCAN": 12}, "largest_force_ev_per_angstrom": 0.017, "relaxed_positions_of_atoms_that_moved_over_0.15_angstrom": {"In11": [7.77, 8.49, 10.64], "In18": [8.15, 11.23, 2.36], "In22": [8.02, 2.99, 0.76], "In23": [0.66, 10.98, 3.77], "In27": [9.67, 8.13, 3.04], "O48": [10.37, 6.81, 6.56], "O50": [3.29, 8.11, 8.94], "O51": [1.68, 9.77, 2.16], "O52": [2.61, 10.96, 4.48], "O57": [9.78, 0.9, 2.63], "O61": [5.63, 9.98, 9.33], "O63": [0.48, 6.87, 3.31], "O69": [7.02, 10.24, 0.94], "O71": [9.37, 5.95, 1.55], "O81": [6.71, 1.55, 1.65], "O83": [7.94, 9.32, 3.32], "O84": [2.19, 8.94, 6.44], "O93": [8.68, 6.54, 4.04], "O98": [10.52, 9.55, 4.39], "O99": [1.49, 1.14, 2.69], "Eu105": [1.17, 7.25, 5.52]}}, {"charge": "−1", "unpaired_electrons": 7, "carriers": "some spread over the cell", "bonds_of_the_added_Eu": "O at 2.18, O at 2.24, O at 2.34, O at 2.34, O at 2.42, O at 2.89, O at 2.92 Å", "atoms_with_most_spin": [{"atom": "Eu105", "spin": 6.03}], "other_minima": [{"uncorrected_energy_over_this_in_hse06_ev": 0.1, "unpaired_electrons": 7}], "unpaired_electrons_tried_in_either_method": [7], "starts": {"HSE06": 3, "r²SCAN": 14}, "largest_force_ev_per_angstrom": 0.034, "relaxed_positions_of_atoms_that_moved_over_0.15_angstrom": {"In11": [7.76, 8.49, 10.64], "In18": [8.15, 11.23, 2.36], "In22": [8.01, 3.0, 0.76], "In23": [0.66, 10.98, 3.77], "In27": [9.67, 8.12, 3.04], "O48": [10.37, 6.81, 6.57], "O50": [3.28, 8.12, 8.93], "O51": [1.68, 9.77, 2.17], "O52": [2.61, 10.96, 4.49], "O57": [9.79, 0.9, 2.63], "O61": [5.63, 9.97, 9.33], "O63": [0.48, 6.87, 3.31], "O69": [7.01, 10.23, 0.95], "O71": [9.37, 5.96, 1.56], "O81": [6.71, 1.55, 1.65], "O83": [7.94, 9.32, 3.33], "O84": [2.18, 8.94, 6.43], "O93": [8.68, 6.53, 4.05], "O98": [10.52, 9.54, 4.39], "O99": [1.49, 1.14, 2.68], "Eu105": [1.16, 7.24, 5.52]}}]}